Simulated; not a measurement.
{"formula": "Rb2KInF6", "space_group": "I4/m", "property": "electronic permittivity and Born charges", "method": {"name": "HSE06 perturbation theory, with the ions held, on the structure from r²SCAN", "program": "dft", "known_error": "In our tests of HSE06 on 19 crystals without moments, the electronic permittivity was typically 2% from the measured one, and at worst 35% too low."}, "notes": ["The indices and the reflectance, at normal incidence, hold well below the gap and above the vibrations, and the polarisability is by Clausius and Mossotti's relation. A single permittivity is a mean over directions, and the single index and the reflectance follow from the mean electronic permittivity. The principal indices are listed lowest first, and the birefringence is their spread.", "Tensors have x along a and y in the plane of a and b, and a Born tensor is that of the atom at its site's listed position, with a row for each direction of the field. An element's sites are numbered in the structure's order.", "The structure's stability wasn't tested in HSE06.", "The remaining notes are on the crystal's structure and ground state.", "The gap of a halide in r²SCAN is typically 25 to 35% too narrow, by our tests."], "structure": {"cell": {"a": 6.35, "c": 9.264}, "sites": [["Rb", "4d", 0, 0.5, 0.25], ["K", "2a", 0, 0, 0], ["In", "2b", 0, 0, 0.5], ["F", "4e", 0, 0, 0.2748], ["F", "8h", 0.2148, 0.3396, 0]], "relaxed_in": "r²SCAN", "starting_structure": "a measured one from the Crystallography Open Database"}, "values": {"electronic_permittivity": 1.99, "refractive_index": 1.41, "principal_refractive_indices": [1.407, 1.407, 1.415], "birefringence": 0.008, "reflectance_below_the_gap": 0.029, "electronic_polarisability_Å3_per_formula_unit": 11.0, "electronic_permittivity_tensor": [[1.98, 0, 0], [0, 1.98, 0], [0, 0, 2.0]], "born_charges_e": [{"site": "Rb", "mean": 1.21, "tensor": [[1.16, -0.01, 0], [0.01, 1.16, 0], [0, 0, 1.3]]}, {"site": "K", "mean": 1.21, "tensor": [[1.21, 0.03, 0], [-0.03, 1.21, 0], [0, 0, 1.21]]}, {"site": "In", "mean": 2.95, "tensor": [[2.95, 0, 0], [0, 2.95, 0], [0, 0, 2.93]]}, {"site": "F1", "mean": -1.1, "tensor": [[-0.92, 0, 0], [0, -0.92, 0], [0, 0, -1.46]]}, {"site": "F2", "mean": -1.1, "tensor": [[-1.3, -0.24, 0], [-0.24, -1.03, 0], [0, 0, -0.96]]}]}, "ground_state": {"method": "r²SCAN", "program": "dft", "energy_above_hull_meV_per_atom": 0, "magnetic_order": "none"}, "run_times": {"this_property": ["HSE06 single point (10 atoms, 16 k-points): 6 s on 16 vCPUs (AMD EPYC).", "HSE06 DFPT permittivity and Born charges with their ground state (10 atoms, 16 k-points, further k-points of its own for the field's response): 28 s on 16 vCPUs (AMD EPYC).", "Together these used 9.1 vCPU-minutes."]}}